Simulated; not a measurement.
{"formula": "BaAu4Ga4", "space_group": "P4_2/nmc", "property": "Mössbauer parameters", "of": {"nucleus": "197Au"}, "method": {"name": "r²SCAN", "program": "dft", "known_error": "Those of linear gold(I) were 11 to 38% too small, and those of square-planar gold(III) up to 1.9 mm/s off, most of all where the measured one is near zero."}, "notes": ["Spin–orbit coupling is left out, which can move the gradients at and beside Au. In our tests it moved some heavy elements' by next to nothing, and Bi's in Bi₂Se₃ by over half.", "The line was fitted to shifts from −1.47 to +2.45 mm/s, so one outside that range may be further off."], "values": {"sites": {"Au": {"isomer_shift_mm_per_s": null, "quadrupole_splitting_mm_per_s": -1.11, "Vzz_1e21_V_per_m2": -10.4, "asymmetry": 0.2, "Vzz_axis": "at 47° to its shortest bond (to Ga)"}}}, "structure": {"origin_choice": 2, "cell": {"a": 6.497, "c": 8.884}, "sites": [["Ba", "2a", 0.75, 0.25, 0.75], ["Au", "8g", 0.25, 0.0378, 0.5781], ["Ga", "8g", 0.25, 0.0189, 0.8721]], "relaxed_in": "r²SCAN", "starting_structure": "a calculated one from the Alexandria database"}, "ground_state": {"method": "r²SCAN", "program": "dft", "energy_above_hull_meV_per_atom": 4, "magnetic_order": "none"}, "notes_on_the_results": {"notes": ["The parameters are for atoms at rest. Velocities are for the γ ray of 77.3 keV. The splitting has the sign of eQVzz, for the ground level's tabulated quadrupole moment Q of +547 mb (Stone, IAEA, INDC(NDS)-0833, 2021).", "At Au the isomer shift comes out as +4.10 mm/s.", "By Löwdin's projections in the DFT code, Au's d orbitals hold 9.59 electrons, and dxy + dx²−y² − (dxz + dyz)/2 − dz² is +0.06, with z along the axis of Vzz. These counts move charge from anions to cations, so they compare only between sites with like neighbours, and to about 0.03 electron. A positive imbalance makes Vzz more positive, but uneven p orbitals, which aren't counted, often outweigh it.", "The isomer shift is against a source in Pt, from the density at the nucleus by a straight line that is fitted to the measured shifts of 12 sites. It misses those by nearly a fifth of their range, so the shift isn't given as a value."]}, "run_times": {"this_property": ["r²SCAN single point with electric field gradients (18 atoms, 490 k-points): 2.8 min on 4 vCPUs (Intel Xeon).", "r²SCAN single point with electric field gradients on a coarser k-mesh as a check (18 atoms, 256 k-points): 65 s on 4 vCPUs (Intel Xeon).", "r²SCAN single point (18 atoms, 256 k-points): 16 s on 16 vCPUs (AMD EPYC).", "Together these used 20 vCPU-minutes."]}}